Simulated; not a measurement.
{"formula": "Ca2La3NpN6", "space_group": "P-1", "property": "band gap", "method": {"name": "HSE06, without phonons or spin–orbit coupling", "program": "dft", "known_error": "We have no test on such magnets, and in our tests on four magnetic dioxides of actinides HSE06 missed the measured gap by 0.3 eV on average."}, "notes": ["HSE06 with spin–orbit coupling isn't set up here for magnets.", "Spin–orbit coupling, which is left out, splits a partly filled f shell, and may change this gap markedly.", "Coordinates of k are in the reciprocal axes of the conventional cell.", "The remaining notes are on the crystal's structure and ground state.", "A partly filled 5f shell has several states in r²SCAN, and a calculation can end in one that is up to 0.1 eV per atom above the lowest, with another gap and another ranking of the magnetic orders. In our tests, r²SCAN's volumes for metals with moments on uranium, plutonium or americium ran from 6% too small to 15% too large. An order of the 5f electrons can distort a crystal far more here than it really does: in our tests it strained a cubic one by 3.5%.", "The ground state's moments on neptunium are the spins alone, without the orbital moments that spin–orbit coupling brings. The real moments on neptunium, and their order, may be quite different, and in many such metals they vanish.", "DFT can miss strong correlation in the 5f bands of neptunium, so the real states at the Fermi level may be quite different.", "r²SCAN can give a metal moments that are too large, or that the real one lacks, and can choose the wrong order."], "caution": "The crystal's structure or ground state is in some doubt; see the notes after the results.", "structure": {"cell": {"a": 6.21, "b": 6.286, "c": 6.295, "alpha": 70.46, "beta": 60.47, "gamma": 80.17}, "sites": [["Ca", "2i", 0.3301, 0.5, 0.839], ["La", "1a", 0, 0, 0], ["La", "2i", 0.3313, 0.001, 0.3303], ["Np", "1g", 0, 0.5, 0.5], ["N", "2i", 0.0012, 0.247, 0.2722], ["N", "2i", 0.2752, 0.2928, 0.5709], ["N", "2i", 0.3127, 0.7505, 0.1088]], "relaxed_in": "r²SCAN", "starting_structure": "a calculated one from the Alexandria database"}, "values": {"band_gap_eV": 1.07, "gap_type": "direct", "valence_top_at": "zone-boundary point k = (0, 0.5, 0.5)", "conduction_bottom_at": "zone-boundary point k = (0, 0.5, 0.5)", "least_direct_gap_eV": 1.07, "band_gap_with_spin_orbit_eV": null}, "ground_state": {"method": "r²SCAN", "program": "dft", "energy_above_hull_meV_per_atom": 39, "band_gap_eV": 0.0, "band_gap_with_spin_orbit_eV": 0.0, "magnetic_order": "ferromagnetic", "kind_of_order_is_decided_in_this_method": false}, "notes_on_the_results": {"notes": ["Both edges belong to the majority spin.", "The structure was relaxed as a metal's, since r²SCAN leaves it no gap.", "The remaining notes are on the crystal's structure and ground state.", "The crystal's relaxation began in space group C2/m with 12 atoms in the primitive cell, and didn't keep that symmetry.", "The magnetic order is undecided, since the lowest states are too close to rank with confidence.", "The ground state's bands, in r²SCAN, touch or overlap only slightly, and that functional can close a real gap."]}, "run_times": {"this_property": ["HSE06 single point with band energies, 2 runs (12 atoms, 100 k-points, bands at 6 k-points, spin-polarised): 12 to 58 min each on 16 vCPUs.", "PBEsol+U single point, 2 runs (12 atoms, 18 k-points, spin-polarised): 16 to 51 s each on 4 vCPUs (Intel Xeon).", "PBEsol+U search for the lowest filling of the orbitals (12 atoms, 18 k-points, spin-polarised, light settings): 83 s on 4 vCPUs (Intel Xeon).", "Together these used 19 vCPU-hours."]}}